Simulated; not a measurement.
{"series": "Films of Ru2Al3 (Os2Al3 type) with diffuse faces", "what_changes": "the face and the current's direction", "about": "These values are gathered from the members' own records, and the series may have further members that aren't given here. A pair of members is compared in the methods that have both. The methods disagree on it if two put it in opposite orders, each by more than any stated margin, and it's otherwise too close to tell if one is within that margin. Signs are counted likewise. A percentage is null where the mean size is within the margin. Agreement between methods doesn't show that they're right.", "quantities": [{"quantity": "the resistivity at 10 nm and 295 K, in µΩ cm", "methods_and_checks": ["Plane-wave PAW DFT, on perfect crystals, each at its functional's own 0 K lattice. Each film or square line is a flawless single crystal at 295 K, with the bulk's bands, and with walls that are assumed to scatter every electron diffusely. Grain boundaries, liners, surface states and confinement are left out, so the narrowest widths only show that model's limit. It's solved in the relaxation-time approximation, in which each state takes the transport time of the nearest patch of the Fermi surface in the bulk's full Boltzmann solution for scattering by phonons. A mean is over 192 evenly spread orientations, as for long grains in series. This model passed its lab check on elemental metals' films. With diffuse faces the main method differed from 16 measured rises in resistivity of thin single-crystal films, of 6 elemental metals and nearly all from one laboratory, by 39% on average (12 too low), where our limit for passing is 50%, and gave about half of the one magnet's. It differed from 12 less certain values by a factor of 1.5 on average. An earlier study of this model missed a stricter limit on more films. Lines are unchecked. No compound has a firm check. The indices count a conventional cell whose a, b and c are 3.08, 3.08 and 14.29 Å."], "members": [{"member": "(001), with the current along [100]", "r²SCAN": 8.8, "PBEsol": 8.9, "RPBE": 9.65, "r²SCAN with spin–orbit coupling": 9.09}, {"member": "(001), with the current at right angles to [100]", "r²SCAN": 8.8, "PBEsol": 8.9, "RPBE": 9.65, "r²SCAN with spin–orbit coupling": 9.09}, {"member": "(100), with the current along [010]", "r²SCAN": 11.0, "PBEsol": 11.2, "RPBE": 12.1, "r²SCAN with spin–orbit coupling": 11.9}, {"member": "(100), with the current at right angles to [010]", "r²SCAN": 40.1, "PBEsol": 40.1, "RPBE": 44.6, "r²SCAN with spin–orbit coupling": 42.9}, {"member": "(110), with the current along [1-10]", "r²SCAN": 16.3, "PBEsol": 16.7, "RPBE": 17.8, "r²SCAN with spin–orbit coupling": 16.2}, {"member": "(110), with the current at right angles to [1-10]", "r²SCAN": 39.5, "PBEsol": 39.6, "RPBE": 43.9, "r²SCAN with spin–orbit coupling": 42.6}, {"member": "(101), with the current along [010]", "r²SCAN": 11.0, "PBEsol": 11.2, "RPBE": 12.1, "r²SCAN with spin–orbit coupling": 11.8}, {"member": "(101), with the current at right angles to [010]", "r²SCAN": 38.3, "PBEsol": 38.4, "RPBE": 42.7, "r²SCAN with spin–orbit coupling": 41.0}, {"member": "(111), with the current along [1-10]", "r²SCAN": 16.3, "PBEsol": 16.7, "RPBE": 17.8, "r²SCAN with spin–orbit coupling": 16.2}, {"member": "(111), with the current at right angles to [1-10]", "r²SCAN": 38.9, "PBEsol": 39.0, "RPBE": 43.2, "r²SCAN with spin–orbit coupling": 41.9}], "agreement": {"margin": 0.2, "all methods": {"on_each_member's_sign": {"agree": 10, "disagree": 0}, "on_each_pair's_order": {"agree": 42, "disagree": 0, "too_close_to_tell": 3}}, "PBEsol against r²SCAN": {"on_each_member's_sign": {"agree": 10, "disagree": 0}, "on_each_pair's_order": {"agree": 42, "disagree": 0, "too_close_to_tell": 3}, "mean_difference": 0.17, "mean_absolute_difference_as_percent_of_the_mean_size": 0.7, "mean_absolute_difference_in_changes_between_members_as_percent_of_their_mean_size": 0.9}, "RPBE against r²SCAN": {"on_each_member's_sign": {"agree": 10, "disagree": 0}, "on_each_pair's_order": {"agree": 42, "disagree": 0, "too_close_to_tell": 3}, "mean_difference": 2.45, "mean_absolute_difference_as_percent_of_the_mean_size": 10.7, "mean_absolute_difference_in_changes_between_members_as_percent_of_their_mean_size": 11.7}, "r²SCAN with spin–orbit coupling against r²SCAN": {"on_each_member's_sign": {"agree": 10, "disagree": 0}, "on_each_pair's_order": {"agree": 42, "disagree": 0, "too_close_to_tell": 3}, "mean_difference": 1.37, "mean_absolute_difference_as_percent_of_the_mean_size": 6.1, "mean_absolute_difference_in_changes_between_members_as_percent_of_their_mean_size": 9.8}}}]}